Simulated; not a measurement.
{"formula": "YSiO2N", "space_group": "C2/c", "property": "refractive index and optical absorption", "method": {"name": "r²SCAN by independent particles, moved to HSE06's gap, without excitons, local fields, phonons or spin–orbit coupling", "program": "dft", "known_error": "In our tests on 54 crystals with direct gaps over 1.2 eV, it missed the refractive index measured below the gap by 3% on average, while Abbe numbers were about a quarter too high, and absorption near the edge was often only half the measured."}, "notes": ["The remaining notes are on the crystal's structure and ground state.", "The gap in r²SCAN is typically 20 to 30% too narrow, by our tests."], "structure": {"cell": {"a": 7.03, "b": 12.197, "c": 18.19, "beta": 90.86}, "sites": [["Y", "4a", 0, 0, 0], ["Y", "4e", 0, 0.0084, 0.25], ["Y", "4e", 0, 0.3186, 0.25], ["Y", "4e", 0, 0.6551, 0.25], ["Y", "8f", 0.0196, 0.3344, 0.5006], ["Si", "8f", 0.0798, 0.1722, 0.6288], ["Si", "8f", 0.205, 0.2106, 0.1211], ["Si", "8f", 0.2161, 0.4562, 0.125], ["O", "8f", 0.1383, 0.1535, 0.1982], ["O", "8f", 0.1435, 0.1555, 0.042], ["O", "8f", 0.1641, 0.4841, 0.7028], ["O", "8f", 0.1663, 0.483, 0.5465], ["O", "8f", 0.1942, 0.1769, 0.708], ["O", "8f", 0.1966, 0.175, 0.5516], ["N", "8f", 0.0421, 0.0524, 0.8732], ["N", "8f", 0.0538, 0.2888, 0.8746], ["N", "8f", 0.0966, 0.3355, 0.123]], "relaxed_in": "r²SCAN", "starting_structure": "a measured one from the Crystallography Open Database"}, "values": {"refractive_index_at_long_wavelengths": 1.85, "electronic_permittivity": 3.44, "refractive_index_at_589_nm": 1.88, "refractive_index_at_589_nm_by_polarisation": {"along b": 1.85, "nearly perpendicular to the bc plane": 1.85, "at 4° from c": 1.94}, "birefringence_at_long_wavelengths": 0.079, "birefringence_at_589_nm": 0.085, "abbe_number": 49, "onset_of_direct_absorption_at_1_per_μm_eV": 6.25, "onset_above_band_gap_eV": 0.48, "onset_of_direct_absorption_at_10_per_μm_eV": 6.66, "direct_absorption_at_589_nm_per_μm": 0, "efficiency_of_an_ideal_solar_cell_0.5_μm_thick_by_direct_absorption_percent": 0.0}, "ground_state": {"method": "r²SCAN", "program": "dft", "energy_above_hull_meV_per_atom": 0, "magnetic_order": "none"}, "notes_on_the_results": {"notes": ["Every transition is moved up by 0.98 eV, which makes the least direct gap 5.78 eV, as in HSE06. That is also its band gap, to within 0.02 eV.", "The transition across r²SCAN's least direct gap, at Γ, is weak: its Kane energy 2|p|²/m is 0.03 eV, as a mean over polarisations. The first transition at that point whose mean Kane energy is 1 eV or more lies 0.78 eV higher.", "Direct absorption that is under 1 per μm, but can still matter in a thick piece, begins at the least direct gap of 5.78 eV.", "Some polarisation reaches 1 per μm at 6.19 eV, and at 6.29 eV all of them do, a spread of 0.10 eV. The first polarisation lies at 15° from a and the last at 25° from a, 40° apart.", "Up to 13 eV, the mean ε₂, smoothed, has a peak of 5.9 at 9.7 eV.", "The onsets share the error of HSE06's gap. In our tests on crystals other than halides to which it gave 4 to 6 eV, HSE06 missed 14 measured band gaps by 0.4 eV on average, nearly always too narrow, and 28 edges of absorption by as much, either way."]}, "run_times": {"this_property": ["HSE06 single point with band energies (60 atoms, 9 k-points, bands at 6 k-points): 99 s on 16 vCPUs (AMD EPYC).", "r²SCAN single point with independent-particle optics, 2 runs (60 atoms, 24 k-points): 36 s (1 k-point for the optics, 169 empty bands) and 17 min (230 empty bands) on 16 vCPUs (AMD EPYC).", "Together these used 5.1 vCPU-hours."]}}